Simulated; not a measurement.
{"material": "Cd(0001) on CaF₂(110) (fluorite structure)", "family": "metal films on oxides and halides", "design": {"metal": "Cd(0001)", "substrate": "CaF2(110)"}, "interface": "Cd(0001) on CaF₂(110) (fluorite structure)", "metal_structure": "hcp", "model": "A clean film on a clean face, at 0 K. It is strained to a common cell with at least six of its atoms to a layer, and never to a smaller one or a multiple of that, even where the two lattices match, so it usually meets the face at many different sites. The work of adhesion is the work to part them, or twice the metal's surface energy if that is less. The contact angle follows from it by the Young–Dupré equation.", "method": "r²SCAN+rVV10 with PAW at 450 eV, in the DFT code. The learned potential PET-MAD searched for the face's reconstruction and the film's placing, and DFT relaxed the lowest that it found, with the ceramic's lower half held and the film's outer layers rigid. There is no dipole correction. Each material's crystal and surface energy, and an insulator's band edges, were calculated once beforehand, and aren't among this design's timed runs.", "check_against_measurements": {"summary": "The work of adhesion was compared with published wetting, mostly read at second hand (Harding 1970, Ogino 1973, Li 1992, Gladkikh 2015, and others). Nearly all is of liquid drops, whose works were divided by 0.78, the median ratio of the liquids' measured tensions to the calculated surface energies. On 46 pairs, changes were 0.73 J/m² off, against 0.84 for predicting none, but changes of substrate alone were no better than predicting none, and Fe, Co and Ni on silica came out about 1 J/m² too low. So the least change is supported only for a change of metal. A single contact angle, fitted to all pairs, does better, at 0.60. Pairs that reacted in the laboratory were left out, though some are allowed here, such as Ti on MgO. The angle was not scored, and the height and the barrier are unchecked. Three pairs that were found later, on Y₂O₃ and BaTiO₃, were missed by 0.4 to 0.6 J/m², and leave those figures nearly as they are. Only 16 of the listed crystals were compared, so the rest are unchecked, as are films of Sb, Bi and compounds.", "properties": {"work of adhesion": {"bar": "missed, with an error in a change of 0.73 J/m² where at most 0.45 was allowed, and 73% of signs right where 80% were needed", "least_change_taken_as_resolved": "0.8 J/m²"}}, "failed": {"a work of adhesion's change between two substrates": "an error in a change of 0.68 J/m², against a bar of 0.45 and 0.60 for predicting no change"}}, "work_of_adhesion_J_per_m2": 0.42, "work_to_part_J_per_m2": 0.42, "work_to_part_before_sides_relax_J_per_m2": 0.51, "work_to_part_by_PET_MAD_J_per_m2": 0.28, "given_back_as_sides_relax_J_per_m2": {"film": 0.07, "ceramic": 0.02}, "contact_angle_degrees": 95, "metal_surface_energy_J_per_m2": 0.46, "ceramic_surface_energy_mean_of_both_faces_J_per_m2": 0.86, "first_layer_above_highest_ceramic_atom_angstrom": 2.91, "first_layer_to_nearest_ceramic_atom": {"Cd–F": {"least_angstrom": 2.63, "mean_angstrom": 3.24, "film_atoms": 11, "film_atoms_near_the_least": 3, "near_means_within_angstrom": 0.35}, "Cd–Ca": {"least_angstrom": 3.44, "mean_angstrom": 3.63, "film_atoms": 11, "film_atoms_near_the_least": 8, "near_means_within_angstrom": 0.35}}, "in_the_top_angstrom_of_a_cell_of_the_bare_face": "2 F and 1 Ca", "area_angstrom2": 83.0, "film_principal_strains": [0.0265, -0.0374], "angle_as_laid_between_film_shortest_in_plane_bond_and_face_shortest_repeat_degrees": 19.5, "k_mesh": [3, 3, 1], "electron_barrier_with_HSE06_edges_eV": 4.08, "ceramic_HSE06_gap_on_its_mesh_eV": 9.53, "barrier_range_over_the_middle_atoms_eV": 0.23, "barrier_definition": "The bulk's HSE06 conduction edge, lined up on the electrostatic potential at the slab's middle atoms, less the slab's r²SCAN+rVV10 Fermi level. The range is the span of those atoms' line-ups. That span is between single sites of a thin, relaxed slab, and isn't the mean's error. In 173 test designs the innermost atoms alone moved the mean by at most about 0.25 eV.", "bulk_HSE06_and_r2SCAN_edges_seconds_on_16_CPUs": 4, "structure_relaxed_by_PET_MAD": {"cell_angstrom": [[7.66, 0.0, 0.0], [0.0, 10.832, 0.0], [0.0, 0.0, 30.312]], "elements": ["F", "F", "F", "F", "F", "F", "F", "F", "Ca", "Ca", "Ca", "Ca", "F", "F", "F", "F", "F", "F", "F", "F", "Ca", "Ca", "Ca", "Ca", "F", "F", "F", "F", "F", "F", "F", "F", "Ca", "Ca", "Ca", "Ca", "F", "F", "F", "F", "F", "F", "F", "F", "Ca", "Ca", "Ca", "Ca", "F", "F", "F", "F", "F", "F", "F", "F", "Ca", "Ca", "Ca", "Ca", "Cd", "Cd", "Cd", "Cd", "Cd", "Cd", "Cd", "Cd", "Cd", "Cd", "Cd", "Cd", "Cd", "Cd", "Cd", "Cd", "Cd", "Cd", "Cd", "Cd", "Cd", "Cd", "Cd", "Cd", "Cd", "Cd", "Cd", "Cd", "Cd", "Cd", "Cd", "Cd", "Cd", "Cd", "Cd", "Cd", "Cd", "Cd", "Cd", "Cd", "Cd", "Cd", "Cd", "Cd"], "positions_angstrom": [[1.915, 4.127, 5.501], [1.915, 9.543, 5.501], [5.745, 4.127, 5.501], [5.745, 9.543, 5.501], [1.915, 1.294, 5.5], [1.915, 6.711, 5.5], [5.744, 1.294, 5.5], [5.744, 6.711, 5.5], [7.659, 0.002, 5.657], [7.659, 5.419, 5.657], [3.83, 0.002, 5.657], [3.83, 5.419, 5.657], [7.659, 1.362, 7.443], [7.659, 6.778, 7.443], [3.83, 1.362, 7.443], [3.83, 6.778, 7.443], [7.66, 4.058, 7.443], [7.66, 9.474, 7.443], [3.83, 4.058, 7.443], [3.83, 9.474, 7.443], [1.915, 2.71, 7.361], [1.915, 8.126, 7.361], [5.745, 2.71, 7.361], [5.745, 8.126, 7.361], [1.915, 4.062, 9.341], [1.915, 9.478, 9.341], [5.745, 4.062, 9.341], [5.745, 9.478, 9.341], [1.915, 1.354, 9.341], [1.915, 6.77, 9.341], [5.745, 1.354, 9.341], [5.745, 6.77, 9.341], [0.0, 0.0, 9.342], [0.0, 5.416, 9.342], [3.83, 0.0, 9.342], [3.83, 5.416, 9.342], [7.653, 1.377, 11.298], [7.649, 6.774, 11.275], [3.825, 1.349, 11.296], [3.848, 6.779, 11.274], [7.663, 4.06, 11.273], [7.654, 9.491, 11.297], [3.831, 4.063, 11.269], [3.826, 9.464, 11.301], [1.921, 2.725, 11.287], [1.905, 8.11, 11.288], [5.735, 2.729, 11.28], [5.752, 8.116, 11.26], [1.939, 4.101, 13.232], [1.872, 9.516, 13.304], [5.744, 4.121, 13.23], [5.763, 9.499, 13.293], [1.923, 1.306, 13.312], [1.918, 6.73, 13.21], [5.695, 1.335, 13.306], [5.775, 6.781, 13.284], [7.639, 0.043, 13.081], [7.689, 5.404, 13.076], [3.818, -0.023, 13.081], [3.826, 5.428, 13.071], [9.114, 9.206, 15.815], [6.185, 8.249, 15.428], [11.202, 7.303, 16.453], [9.821, 12.244, 15.872], [7.091, 11.148, 16.574], [11.887, 10.254, 16.57], [10.483, 15.118, 16.361], [7.709, 14.154, 16.446], [12.698, 13.156, 15.693], [8.35, 17.253, 16.494], [5.61, 16.126, 16.4], [10.252, 10.606, 19.144], [7.486, 9.591, 19.19], [12.361, 8.625, 19.215], [10.974, 13.541, 19.122], [8.2, 12.573, 19.215], [5.399, 11.594, 19.146], [11.668, 16.5, 19.227], [8.88, 15.518, 19.227], [6.083, 14.52, 19.18], [9.574, 7.659, 19.153], [6.783, 17.51, 19.162], [9.05, 9.245, 22.026], [6.264, 8.26, 22.026], [11.139, 7.275, 22.026], [9.746, 12.199, 22.026], [6.961, 11.214, 22.026], [11.835, 10.23, 22.026], [10.442, 15.153, 22.026], [7.657, 14.169, 22.026], [12.531, 13.184, 22.026], [8.353, 17.123, 22.026], [5.568, 16.138, 22.026], [10.21, 10.558, 24.812], [7.425, 9.573, 24.812], [12.299, 8.588, 24.812], [10.907, 13.512, 24.812], [8.121, 12.527, 24.812], [5.336, 11.542, 24.812], [11.603, 16.466, 24.812], [8.818, 15.482, 24.812], [6.032, 14.497, 24.812], [9.514, 7.604, 24.812], [6.729, 17.451, 24.812]]}, "structure_relaxed_by_DFT": {"cell_angstrom": [[7.66, 0.0, 0.0], [0.0, 10.832, 0.0], [0.0, 0.0, 30.312]], "elements": ["F", "F", "F", "F", "F", "F", "F", "F", "Ca", "Ca", "Ca", "Ca", "F", "F", "F", "F", "F", "F", "F", "F", "Ca", "Ca", "Ca", "Ca", "F", "F", "F", "F", "F", "F", "F", "F", "Ca", "Ca", "Ca", "Ca", "F", "F", "F", "F", "F", "F", "F", "F", "Ca", "Ca", "Ca", "Ca", "F", "F", "F", "F", "F", "F", "F", "F", "Ca", "Ca", "Ca", "Ca", "Cd", "Cd", "Cd", "Cd", "Cd", "Cd", "Cd", "Cd", "Cd", "Cd", "Cd", "Cd", "Cd", "Cd", "Cd", "Cd", "Cd", "Cd", "Cd", "Cd", "Cd", "Cd", "Cd", "Cd", "Cd", "Cd", "Cd", "Cd", "Cd", "Cd", "Cd", "Cd", "Cd", "Cd", "Cd", "Cd", "Cd", "Cd", "Cd", "Cd", "Cd", "Cd", "Cd", "Cd"], "positions_angstrom": [[1.915, 4.127, 5.501], [1.915, 9.543, 5.501], [5.745, 4.127, 5.501], [5.745, 9.543, 5.501], [1.915, 1.294, 5.5], [1.915, 6.711, 5.5], [5.744, 1.294, 5.5], [5.744, 6.711, 5.5], [7.659, 0.002, 5.657], [7.659, 5.419, 5.657], [3.83, 0.002, 5.657], [3.83, 5.419, 5.657], [7.659, 1.362, 7.443], [7.659, 6.778, 7.443], [3.83, 1.362, 7.443], [3.83, 6.778, 7.443], [7.66, 4.058, 7.443], [7.66, 9.474, 7.443], [3.83, 4.058, 7.443], [3.83, 9.474, 7.443], [1.915, 2.71, 7.361], [1.915, 8.126, 7.361], [5.745, 2.71, 7.361], [5.745, 8.126, 7.361], [1.915, 4.062, 9.341], [1.915, 9.478, 9.341], [5.745, 4.062, 9.341], [5.745, 9.478, 9.341], [1.915, 1.354, 9.341], [1.915, 6.77, 9.341], [5.745, 1.354, 9.341], [5.745, 6.77, 9.341], [0.0, 0.0, 9.342], [0.0, 5.416, 9.342], [3.83, 0.0, 9.342], [3.83, 5.416, 9.342], [7.665, 1.37, 11.249], [7.65, 6.776, 11.244], [3.819, 1.351, 11.254], [3.85, 6.78, 11.244], [7.668, 4.06, 11.24], [7.657, 9.487, 11.257], [3.828, 4.063, 11.236], [3.83, 9.473, 11.268], [1.921, 2.718, 11.312], [1.911, 8.118, 11.31], [5.74, 2.723, 11.306], [5.751, 8.12, 11.296], [1.935, 4.114, 13.164], [1.884, 9.522, 13.223], [5.748, 4.15, 13.137], [5.764, 9.493, 13.218], [1.921, 1.3, 13.22], [1.923, 6.721, 13.138], [5.718, 1.302, 13.169], [5.77, 6.776, 13.22], [7.639, 0.036, 13.056], [7.683, 5.408, 13.066], [3.833, -0.008, 13.071], [3.831, 5.426, 13.059], [9.065, 9.19, 15.802], [6.206, 8.24, 15.492], [11.175, 7.283, 16.298], [9.776, 12.186, 15.922], [7.022, 11.152, 16.426], [11.864, 10.2, 16.444], [10.444, 15.119, 16.247], [7.68, 14.154, 16.284], [12.585, 13.145, 15.96], [8.352, 17.183, 16.34], [5.59, 16.131, 16.264], [10.247, 10.582, 19.036], [7.478, 9.584, 19.059], [12.357, 8.605, 19.04], [10.971, 13.53, 19.009], [8.196, 12.557, 19.021], [5.39, 11.574, 19.008], [11.662, 16.496, 19.055], [8.878, 15.505, 19.041], [6.083, 14.516, 19.018], [9.557, 7.641, 18.964], [6.776, 17.489, 19.0], [9.067, 9.239, 21.745], [6.282, 8.254, 21.745], [11.156, 7.27, 21.745], [9.763, 12.194, 21.745], [6.978, 11.209, 21.745], [11.852, 10.224, 21.745], [10.46, 15.148, 21.745], [7.674, 14.163, 21.745], [12.549, 13.178, 21.745], [8.371, 17.117, 21.745], [5.585, 16.133, 21.745], [10.228, 10.552, 24.531], [7.442, 9.568, 24.531], [12.316, 8.583, 24.531], [10.924, 13.507, 24.531], [8.139, 12.522, 24.531], [5.353, 11.537, 24.531], [11.62, 16.461, 24.531], [8.835, 15.476, 24.531], [6.05, 14.491, 24.531], [9.531, 7.598, 24.531], [6.746, 17.446, 24.531]]}, "run_times": ["search of a film's placings with PET-MAD (104 atoms): 75 s on 16 vCPUs (AMD EPYC).", "r²SCAN+rVV10 relaxation of a slab, 5 runs (44 to 104 atoms): 33 to 553 s each on 16 vCPUs (AMD EPYC).", "r²SCAN+rVV10 levels of a slab (104 atoms): 80 s on 16 vCPUs (AMD EPYC)."]}